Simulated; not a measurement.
{"formula": "Ba6Ni5O15", "space_group": "R32", "property": "refractive index and optical absorption", "method": {"name": "r²SCAN+U by independent particles, moved to HSE06's gap, without excitons, local fields, phonons or spin–orbit coupling", "program": "dft", "known_error": "We have no test on magnets, and in our tests on 54 other crystals with direct gaps over 1.2 eV, it missed the refractive index measured below the gap by 3% on average."}, "notes": ["In a magnet one shift for all transitions is crude, and those within an ion's own shell, which colour many such crystals, are missing.", "The onsets share the error of HSE06's gap. In our tests on 44 magnetic insulators of 3d metals, HSE06 missed the measured gap, mostly an edge of absorption, by 0.7 eV on average, and was usually too wide.", "Coordinates of k are in the reciprocal axes of the conventional cell.", "The remaining notes are on the crystal's structure and ground state.", "In our tests on oxides of divalent Mn or Ni, the gap in r²SCAN with a U was mostly too narrow, by up to 1.8 eV.", "r²SCAN+U can choose the wrong magnetic order, or give one to a crystal that really has none."], "caution": "The crystal's structure or ground state is in some doubt; see the notes after the results.", "values": {"refractive_index_at_long_wavelengths": 2.32, "electronic_permittivity": 5.38, "refractive_index_at_589_nm": 2.5, "refractive_index_at_589_nm_by_polarisation": {"across c": 2.41, "along c": 2.68}, "birefringence_at_long_wavelengths": 0.198, "birefringence_at_589_nm": 0.274, "abbe_number": null, "onset_of_direct_absorption_at_1_per_μm_eV": 2.61, "onset_above_band_gap_eV": 0.11, "onset_of_direct_absorption_at_10_per_μm_eV": 3.36, "direct_absorption_at_589_nm_per_μm": 0, "efficiency_of_an_ideal_solar_cell_0.5_μm_thick_by_direct_absorption_percent": 10.1}, "structure": {"cell": {"a": 9.937, "c": 12.726}, "sites": [["Ba", "9d", 0.6487, 0, 0], ["Ba", "9e", 0.3356, 0, 0.5], ["Ni", "3a", 0, 0, 0], ["Ni", "6c", 0, 0, 0.2099], ["Ni", "6c", 0, 0, 0.4049], ["O", "9e", 0.8564, 0, 0.5], ["O", "18f", 0.0076, 0.1499, 0.6865], ["O", "18f", 0.014, 0.8596, 0.1239]], "relaxed_in": "r²SCAN+U (U = 2.4 eV on Ni)", "starting_structure": "a calculated one from the Materials Project"}, "ground_state": {"method": "r²SCAN+U", "program": "dft", "energy_above_hull_meV_per_atom": 0, "magnetic_order": "ferromagnetic", "kind_of_order_is_decided_in_this_method": false}, "notes_on_the_results": {"notes": ["Every transition is moved up by 1.07 eV, which makes the least direct gap 2.53 eV, as in HSE06. The band gap in HSE06 is 2.50 eV, and without phonons nothing is absorbed between the two.", "The transition across r²SCAN+U's least direct gap, at a point near k = (0.07, 0, 0.19), is forbidden or nearly so: its Kane energy 2|p|²/m is under 0.01 eV. The first transition at that point whose mean Kane energy is 1 eV or more lies 1.38 eV higher.", "The polarisations' onsets lie close together: their spread, from where one reaches 1 per μm to where all do, is 0.08 eV.", "Up to 10 eV, the mean ε₂, smoothed, has peaks of 9.1 at 4.0 eV and 6.4 at 5.4 eV.", "The mean index rises by 0.2331 from 656 to 486 nm, for an Abbe number of 6.5, which doesn't count, since the crystal absorbs at or near those wavelengths.", "Sunlight (AM1.5G) offers 6.1 mA/cm² above the band gap of 2.50 eV, of which a film 500 nm thick on a mirror, with no reflection at its front, absorbs 5.0. With only the radiative loss of a perfect absorber with that gap, a film's efficiency would be 10.1%.", "The remaining notes are on the crystal's structure and ground state.", "The magnetic order is undecided, since the lowest states are too close to rank with confidence. The spins lie 7.1 Å or more apart and hardly couple, so they would be paramagnetic at all but the lowest temperatures."]}, "run_times": {"this_property": ["HSE06 single point with band energies (26 atoms, 3×3×3 k-mesh, bands at 4 k-points, spin-polarised): 6.5 min on 16 vCPUs (Intel Xeon).", "r²SCAN+U single point with independent-particle optics, 2 runs (26 atoms, 128 k-points, spin-polarised): 2.1 min (1 k-point for the optics, 89 empty bands) and 70 min (133 empty bands) on 16 vCPUs (AMD EPYC).", "Together these used 21 vCPU-hours."]}}